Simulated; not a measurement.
{"formula": "RhAg7", "space_group": "Fm-3m", "property": "relaxed structure and formation energy", "method": {"name": "r²SCAN", "program": "dft", "known_error": "On alloys and other crystals with few anions or none in our tests, it missed measured formation enthalpies by 0.05 eV per atom and volumes by 1.5% on average. Its competing phases and elements may have used any of our builds. Put on one zero, their energies agreed within 0.13 meV per atom in nine of ten, but about one magnetic run in fifty ended in another state."}, "notes": ["A learned potential took the relaxation's first steps, and DFT finished it. No distortion of lower symmetry was looked for, except any that an order of spins or orbitals brings, so the crystal may be unstable against one.", "The hull is built from a list of measured and predicted phases of these elements, in the same method. Most of those were relaxed by a learned potential and then loosely by DFT, which in a few left the potential's cell as it was.", "In our tests the cohesive energies of 22 transition metals missed by 0.4 eV per atom on average, and a compound carries its elements' errors in proportion.", "The states at the Fermi level are averaged over about 0.1 eV.", "A label such as Ag1 counts that element's sites, in the structure's order.", "The formation energy is relative to fcc Rh and fcc Ag.", "Our list of phases has no other structure of this formula, so none was compared."], "structure": {"cell": {"a": 8.123}, "sites": [["Rh", "4a", 0, 0, 0], ["Ag", "4b", 0.5, 0.5, 0.5], ["Ag", "24d", 0, 0.25, 0.25]], "relaxed_in": "r²SCAN", "before_relaxation": {"source": "a calculated one from the Alexandria database", "space_group": "Fm-3m", "cell": {"a": 8.211}, "sites": [["Rh", "4a", 0, 0, 0], ["Ag", "4b", 0.5, 0.5, 0.5], ["Ag", "24d", 0, 0.25, 0.25]]}}, "values": {"formation_energy_eV_per_atom": 0.083, "energy_above_hull_meV_per_atom": 83, "cohesive_energy_eV_per_atom": 3.11, "band_gap_eV": 0.0, "states_at_fermi_level_per_eV_per_atom": 0.39, "unenhanced_sommerfeld_coefficient_mJ_per_K2_per_mol_of_atoms": 0.91, "density_g_per_cm3": 10.63, "volume_Å3_per_atom": 16.75, "magnetic_order": "none", "dimensions_of_bonding": 3, "is_polar": false, "nearest_neighbours_Å": {"Ag–Ag": 2.87, "Rh–Ag": 2.87}, "neighbours": {"Rh": "12 Ag at 2.87 Å [cuboctahedron]", "Ag1": "12 Ag at 2.87 Å [cuboctahedron]", "Ag2": "2 Rh at 2.87 Å and 10 Ag at 2.87 Å [cuboctahedron]"}, "lowest_mixture_of_other_formulas": [{"formula": "Ag", "share_of_atoms": 0.875}, {"formula": "Rh", "share_of_atoms": 0.125}], "energy_above_that_mixture_meV_per_atom": 83}, "notes_on_the_results": {"notes": ["No lower state came from starting with parallel or opposed spins."]}, "run_times": {"relaxation_and_ground_state": ["The learned potential PET-MAD, first guess at the structure, which DFT may not use (8 atoms): 11 s on 4 vCPUs (AMD EPYC).", "r²SCAN single point, 8 runs: from 3 s (8 atoms, 6×6×6 k-mesh, spin-polarised, light settings) to 45 s (16 atoms, 108 k-points, spin-polarised, light settings) on 4 vCPUs, summing to 2.0 min.", "r²SCAN relaxation (8 atoms, 7×7×7 k-mesh, 4 steps): 9 s on 4 vCPUs (Intel Xeon Platinum 8488C).", "r²SCAN single point with band energies (8 atoms, 7×7×7 k-mesh, bands at 72 k-points): 7 s on 4 vCPUs (AMD EPYC 9R45).", "Together these used 9.9 vCPU-minutes."]}}